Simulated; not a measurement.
{"formula": "K4RhIr3Se8", "space_group": "R-3m", "property": "Mössbauer parameters", "of": {"nucleus": "193Ir"}, "method": {"name": "r²SCAN", "program": "dft", "known_error": "These runs use's own PAW data, which differ from the ground state's."}, "notes": ["Spin–orbit coupling is left out, which can move the gradients at and beside Ir. In our tests it moved some heavy elements' by next to nothing, and Bi's in Bi₂Se₃ by over half."], "structure": {"cell": {"a": 7.74, "c": 21.167}, "sites": [["K", "3a", 0, 0, 0], ["K", "9e", 0.5, 0, 0], ["Rh", "3b", 0, 0, 0.5], ["Ir", "9d", 0.5, 0, 0.5], ["Se", "6c", 0, 0, 0.2231], ["Se", "18h", 0.1664, 0.8336, 0.11]], "relaxed_in": "r²SCAN", "starting_structure": "a calculated one from the Alexandria database"}, "values": {"sites": {"Ir": {"isomer_shift_mm_per_s": -0.97, "quadrupole_splitting_mm_per_s": 1.35, "Vzz_1e21_V_per_m2": 8.67, "asymmetry": 0.19, "Vzz_axis": "at 58° to its shortest bond (to Se)"}}}, "ground_state": {"method": "r²SCAN", "program": "dft", "energy_above_hull_meV_per_atom": 4, "magnetic_order": "none"}, "notes_on_the_results": {"notes": ["The parameters are for atoms at rest. Velocities are for the γ ray of 73 keV. The splitting has the sign of eQVzz, for the ground level's tabulated quadrupole moment Q of +751 mb (Stone, IAEA, INDC(NDS)-0833, 2021).", "By Löwdin's projections in the DFT code, Ir's d orbitals hold 7.94 electrons, and dxy + dx²−y² − (dxz + dyz)/2 − dz² is −0.14, with z along the axis of Vzz. These counts move charge from anions to cations, so they compare only between sites with like neighbours, and to about 0.03 electron. A positive imbalance makes Vzz more positive, but uneven p orbitals, which aren't counted, often outweigh it.", "The isomer shift is against Ir metal, from the density at the nucleus by a straight line that is fitted to the measured shifts of 7 sites. So few sites make the known error itself unsure, and five of them are complex ions, which we calculated in salts of our own choice.", "The remaining notes are on the crystal's structure and ground state.", "At its size, the gap in r²SCAN is typically 20 to 40% too narrow, by our tests, and can be under half the real one."]}, "run_times": {"this_property": ["r²SCAN single point with electric field gradients (16 atoms, 5×5×5 k-mesh): 78 s on 4 vCPUs (Intel Xeon).", "r²SCAN single point (16 atoms, 5×5×5 k-mesh): 34 s on 4 vCPUs (Intel Xeon).", "Together these used 7.5 vCPU-minutes."]}}